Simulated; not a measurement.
{"material": "amorphous SiO₂/largely crystalline HfO₂ with an oxide layer of 75% Ta and 25% Nb", "family": "dipole layers between amorphous silica and largely crystalline hafnia", "design": {"dopant": "Ta", "codopant": "Nb", "share": 25}, "added_cations_1e14_per_cm2": {"Nb": 1.81, "Ta": 5.44}, "method": "Learned potentials made this structure. NEP89 quenched the two films, and PET-MAD relaxed them, and then, with every mass set to 25 u, melted the middle of the stack at 5000 K, held it at 3200 K for 4.5 ps, cooled it to 1400 K in 9 ps and then to 100 K, and relaxed it. r²SCAN at 500 eV (PAW, Γ point, dipole correction) then relaxed it for up to 12 steps, towards 0.12 eV/Å. Atoms tagged 0 stayed where the potentials put them, and those tagged 2 moved as one body. The undoped stacks' and crystalline oxides' values were calculated beforehand in the DFT code, with the same PAW files. A threshold shift is the vacuum step of a blank, which is the same stack with a layer of HfO₂, less this stack's.", "check_against_measurements": "This method missed its check: for six elements, differences between mean shifts were 0.32 V off, where 0.25 was allowed and predicting no change gives 0.44. That supports a large change's direction, and not its size. The other quantities are unchecked. No measured shift was compared for Nb.", "limits": "There is no silicon channel, gate metal or fixed charge, and the layer was put at the interface by hand. The potentials have no explicit long-range electrostatics. PET-MAD's energies favour large dipoles more than r²SCAN's do, so it probably exaggerates differences between layers. The slab's free faces can set its gap. The melt's height is fixed by an assumed volume for each oxide, which the added thickness mostly repeats.", "note": "This is one small glass. Its step scatters from glass to glass by 0.6 to 1.2 V, depending on the layer, so only the mean of many is a prediction. A state's shares are as the DFT code divides it among the atoms, and another division would give other shares.", "zero_of_the_shifts": "The blank only adds HfO₂ to HfO₂, which should shift nothing, yet its vacuum step lies 0.26 ± 0.05 V from that of the stack with no layer, for an unknown cause. So the zero of these shifts is unsure by about that much, and those from the blank were mostly more negative than the measured ones. This layer's mean shift is negative from the blank and positive from the stack with no layer, so the calculation doesn't show which way it moves a threshold.", "threshold_shift_of_all_cells_V": {"mean": -0.196, "standard_error": 0.076, "cells": 127, "mean_from_the_stack_with_no_layer": 0.067}, "r2SCAN": {"vacuum_step_hafnia_less_silica_eV": -0.598, "slab_gap_eV": 3.306, "highest_filled_state_shares": {"Si": 0.0, "O": 0.96, "Hf": 0.03, "Ta": 0.01, "Nb": 0.0}, "lowest_empty_state_shares": {"Si": 0.51, "O": 0.48, "Hf": 0.0, "Ta": 0.0, "Nb": 0.0}, "threshold_shift_V": -1.186, "largest_force_left_eV_per_angstrom": 0.102, "dopants": {"Nb": {"effective_coordination_number": 3.75, "oxygen_bond_angstrom": 1.854, "share_of_its_oxygens_on_Si": 0.0, "share_of_its_oxygens_on_Hf": 0.62}, "Ta": {"effective_coordination_number": 5.26, "oxygen_bond_angstrom": 1.95, "share_of_its_oxygens_on_Si": 0.37, "share_of_its_oxygens_on_Hf": 0.5}}, "Si_O_Si_bridges": 40, "oxygens_on_one_Si": 15, "O_O_bonds": 0}, "structure_from_the_learned_potentials": {"cell_angstrom": [10.5, 10.5, 30.0], "elements": "Si Si Si O O Si O Si O O O O O Si O Si O Si O O O Si O O Si O O O O O Si Si Si O Si Si O Si O O O O Si O Si O O O O O Si Si O O O Si Si O O O Si O O Si O O O O O O O O O O Hf O Hf Hf Hf O O Hf O O O O O O Hf Hf O Hf Hf O O Hf Hf O O Hf Hf Hf O O O Hf O Hf O Hf Hf O O O O O Hf O O Hf O O O O O O O O O O Hf O O O O O Hf O O Hf O O O Hf Ta Nb O O O O O O Ta O O O Ta O O O O Ta Nb Ta Ta O O O O O O O", "tags": "0111111110000101010111011111001000110011111001111100000000010000100101112111222211211221122121221212212121112212111211221111212112112221212222211111111111111111111111111111", "positions_angstrom": [[6.223, 4.49, 6.619], [5.359, 4.264, 9.356], [9.417, 3.232, 11.645], [2.327, 2.232, 11.851], [0.374, 0.02, 13.553], [2.635, 5.184, 9.736], [1.122, 4.959, 9.253], [3.423, 10.482, 16.213], [2.01, 0.622, 15.902], [4.187, 0.811, 5.968], [7.568, 8.087, 6.07], [6.368, 3.982, 8.147], [7.666, 4.291, 5.871], [7.2, 9.184, 12.197], [9.73, 7.758, 7.551], [3.149, 0.881, 11.532], [4.166, 2.169, 8.162], [6.448, 3.866, 12.088], [9.373, 4.705, 7.805], [0.218, 3.894, 12.291], [3.717, 0.252, 12.877], [1.598, 7.532, 13.127], [4.89, 8.663, 6.423], [1.769, 5.935, 13.175], [9.831, 0.256, 12.371], [5.742, 5.804, 9.794], [7.323, 7.561, 12.361], [6.69, 9.513, 10.666], [3.679, 10.112, 8.262], [10.27, 10.38, 7.279], [6.962, 9.524, 9.093], [9.988, 9.17, 8.292], [6.169, 7.696, 6.879], [6.127, 0.39, 8.444], [5.914, 6.867, 12.734], [4.703, 6.936, 10.096], [9.416, 6.224, 5.522], [9.2, 7.764, 6.016], [9.625, 3.263, 10.032], [2.908, 4.779, 11.255], [1.07, 8.023, 14.626], [0.938, 8.038, 11.659], [1.09, 9.295, 10.588], [8.571, 9.499, 8.97], [10.389, 3.931, 8.818], [4.945, 7.562, 11.502], [9.238, 1.744, 12.208], [8.029, 4.013, 11.888], [3.203, 6.797, 9.568], [5.865, 5.284, 12.615], [9.216, 4.729, 6.175], [3.746, 9.859, 6.642], [6.428, 7.874, 8.502], [5.076, 3.48, 6.013], [2.205, 9.547, 6.101], [0.645, 10.102, 5.945], [0.906, 2.618, 6.276], [0.977, 9.071, 8.913], [0.717, 1.18, 5.474], [3.801, 4.432, 8.888], [3.995, 2.358, 6.542], [5.842, 6.102, 6.581], [2.51, 2.918, 6.15], [4.596, 0.791, 8.925], [4.407, 1.063, 10.479], [0.59, 2.769, 7.896], [10.373, 3.712, 5.599], [10.379, 10.321, 10.902], [10.183, 8.895, 5.25], [8.578, 9.792, 12.645], [6.053, 2.762, 13.183], [9.33, 8.558, 16.154], [9.71, 4.777, 22.928], [0.796, 0.938, 21.025], [2.852, 4.074, 16.021], [10.141, 6.837, 18.997], [0.961, 0.642, 23.22], [6.21, 8.55, 24.317], [2.706, 3.304, 24.32], [6.21, 10.024, 22.928], [4.467, 6.547, 21.058], [9.644, 2.461, 20.509], [6.209, 2.052, 22.735], [7.858, 8.743, 21.124], [8.97, 5.26, 14.353], [4.458, 2.007, 24.693], [0.959, 2.012, 24.693], [3.011, 9.034, 19.63], [5.991, 2.465, 20.731], [9.709, 3.306, 24.32], [2.711, 10.027, 22.934], [9.585, 7.763, 20.724], [6.206, 3.302, 24.319], [7.721, 7.918, 18.729], [0.96, 7.26, 24.693], [9.712, 8.555, 24.322], [2.641, 7.307, 20.585], [2.71, 2.054, 22.734], [4.558, 0.493, 15.078], [4.459, 0.64, 23.219], [4.457, 5.888, 23.213], [4.402, 10.439, 19.384], [6.212, 7.3, 22.731], [2.321, 6.625, 18.641], [7.955, 2.007, 24.691], [1.103, 10.019, 19.433], [3.026, 8.286, 13.021], [2.641, 2.322, 20.664], [7.96, 7.257, 24.686], [0.959, 5.893, 23.217], [6.392, 7.189, 20.542], [0.955, 4.454, 24.746], [8.111, 0.881, 21.052], [1.033, 3.466, 20.448], [9.576, 4.254, 19.178], [4.458, 4.448, 24.741], [0.377, 9.896, 15.472], [1.094, 6.016, 21.018], [9.715, 2.056, 22.736], [2.71, 8.552, 24.32], [0.968, 8.609, 20.884], [8.25, 5.7, 17.149], [0.349, 6.197, 16.686], [4.351, 0.936, 21.178], [7.958, 4.45, 24.742], [8.112, 6.207, 21.093], [9.712, 10.027, 22.933], [5.815, 9.05, 19.8], [9.591, 9.524, 19.454], [6.208, 4.774, 22.928], [2.039, 7.35, 16.694], [3.464, 3.435, 14.017], [4.461, 7.255, 24.686], [2.708, 7.304, 22.733], [9.72, 7.306, 22.734], [7.659, 10.442, 17.734], [7.958, 5.889, 23.215], [7.72, 3.464, 20.525], [2.706, 4.776, 22.931], [7.959, 0.638, 23.22], [4.462, 9.697, 24.744], [7.958, 9.699, 24.745], [0.962, 9.702, 24.75], [0.917, 5.073, 19.092], [7.703, 4.547, 18.728], [10.01, 4.717, 15.602], [9.44, 1.592, 18.761], [6.196, 1.017, 19.428], [1.869, 3.966, 17.734], [6.075, 9.769, 13.174], [4.305, 3.403, 20.396], [3.198, 5.956, 15.949], [5.372, 2.225, 14.871], [9.573, 0.766, 15.936], [9.288, 3.284, 16.502], [2.548, 1.033, 19.17], [7.636, 10.056, 19.63], [4.676, 3.203, 16.261], [3.473, 8.898, 15.7], [6.282, 5.612, 19.238], [5.733, 3.44, 10.678], [2.052, 3.999, 12.83], [9.027, 7.388, 17.509], [4.364, 9.228, 13.873], [8.378, 1.588, 17.06], [1.137, 3.969, 14.806], [4.321, 0.181, 17.478], [2.423, 10.135, 10.788], [7.074, 3.055, 17.932], [6.969, 1.8, 15.619], [5.277, 7.477, 14.06], [1.201, 9.121, 17.439]]}, "structure_after_r2SCAN": {"cell_angstrom": [10.5, 10.5, 30.0], "elements": "Si Si Si O O Si O Si O O O O O Si O Si O Si O O O Si O O Si O O O O O Si Si Si O Si Si O Si O O O O Si O Si O O O O O Si Si O O O Si Si O O O Si O O Si O O O O O O O O O O Hf O Hf Hf Hf O O Hf O O O O O O Hf Hf O Hf Hf O O Hf Hf O O Hf Hf Hf O O O Hf O Hf O Hf Hf O O O O O Hf O O Hf O O O O O O O O O O Hf O O O O O Hf O O Hf O O O Hf Ta Nb O O O O O O Ta O O O Ta O O O O Ta Nb Ta Ta O O O O O O O", "tags": "0111111110000101010111011111001000110011111001111100000000010000100101112111222211211221122121221212212121112212111211221111212112112221212222211111111111111111111111111111", "positions_angstrom": [[6.223, 4.49, 6.619], [5.355, 4.293, 9.354], [9.345, 3.308, 11.654], [2.359, 2.383, 11.846], [0.282, 0.239, 13.488], [2.614, 5.213, 9.735], [1.115, 4.961, 9.236], [3.338, 10.72, 16.138], [1.954, 0.88, 15.754], [4.187, 0.811, 5.968], [7.568, 8.087, 6.07], [6.368, 3.982, 8.147], [7.666, 4.291, 5.871], [7.161, 9.23, 12.176], [9.73, 7.758, 7.551], [3.133, 1.009, 11.513], [4.166, 2.169, 8.162], [6.405, 3.958, 12.099], [9.373, 4.705, 7.805], [0.159, 3.902, 12.351], [3.658, 0.338, 12.86], [1.539, 7.696, 13.136], [4.89, 8.663, 6.423], [1.666, 6.089, 13.152], [9.744, 0.362, 12.289], [5.714, 5.846, 9.769], [7.26, 7.612, 12.367], [6.656, 9.52, 10.642], [3.679, 10.112, 8.262], [10.27, 10.38, 7.279], [6.959, 9.52, 9.08], [9.988, 9.17, 8.292], [6.169, 7.696, 6.879], [6.127, 0.39, 8.444], [5.846, 6.948, 12.753], [4.646, 6.937, 10.112], [9.416, 6.224, 5.522], [9.2, 7.764, 6.016], [9.606, 3.331, 10.05], [2.864, 4.914, 11.281], [1.004, 8.237, 14.611], [0.898, 8.209, 11.672], [1.06, 9.422, 10.568], [8.571, 9.499, 8.97], [10.389, 3.931, 8.818], [4.88, 7.602, 11.494], [9.057, 1.81, 12.137], [7.989, 4.139, 11.919], [3.174, 6.818, 9.52], [5.793, 5.367, 12.62], [9.216, 4.729, 6.175], [3.746, 9.859, 6.642], [6.428, 7.874, 8.502], [5.076, 3.48, 6.013], [2.205, 9.547, 6.101], [0.645, 10.102, 5.945], [0.906, 2.618, 6.276], [0.977, 9.071, 8.913], [0.717, 1.18, 5.474], [3.784, 4.428, 8.922], [3.995, 2.358, 6.542], [5.842, 6.102, 6.581], [2.51, 2.918, 6.15], [4.596, 0.791, 8.925], [4.414, 1.109, 10.472], [0.59, 2.769, 7.896], [10.373, 3.712, 5.599], [10.341, 10.461, 10.829], [10.183, 8.895, 5.25], [8.57, 9.806, 12.567], [5.963, 2.871, 13.183], [9.21, 8.91, 16.056], [9.542, 5.288, 22.883], [0.642, 1.405, 20.967], [2.749, 4.34, 16.095], [9.999, 7.289, 18.965], [0.793, 1.153, 23.176], [6.042, 9.061, 24.273], [2.538, 3.815, 24.275], [6.042, 10.535, 22.884], [4.314, 7.022, 21.02], [9.479, 2.936, 20.471], [6.042, 2.563, 22.69], [7.693, 9.215, 21.062], [9.027, 5.69, 14.241], [4.29, 2.518, 24.648], [0.792, 2.523, 24.648], [2.873, 9.488, 19.628], [5.815, 2.924, 20.676], [9.542, 3.817, 24.275], [2.543, 10.538, 22.889], [9.426, 8.232, 20.673], [6.039, 3.813, 24.275], [7.611, 8.346, 18.672], [0.792, 7.771, 24.649], [9.545, 9.066, 24.277], [2.482, 7.765, 20.553], [2.542, 2.565, 22.69], [4.534, 0.668, 15.041], [4.292, 1.151, 23.175], [4.29, 6.4, 23.168], [4.256, 10.888, 19.341], [6.045, 7.811, 22.686], [2.196, 7.024, 18.634], [7.788, 2.518, 24.646], [0.96, 10.467, 19.393], [3.004, 8.378, 13.038], [2.477, 2.782, 20.601], [7.793, 7.768, 24.642], [0.791, 6.404, 23.172], [6.229, 7.654, 20.473], [0.788, 4.965, 24.702], [7.943, 1.369, 21.005], [0.866, 3.934, 20.434], [9.423, 4.696, 19.113], [4.29, 4.959, 24.696], [0.27, 10.201, 15.42], [0.918, 6.491, 20.985], [9.548, 2.567, 22.691], [2.543, 9.064, 24.275], [0.812, 9.071, 20.838], [8.139, 6.097, 17.079], [0.23, 6.541, 16.718], [4.191, 1.419, 21.126], [7.79, 4.961, 24.697], [7.947, 6.68, 21.038], [9.544, 10.538, 22.888], [5.68, 9.506, 19.716], [9.45, 9.995, 19.415], [6.041, 5.285, 22.883], [1.944, 7.662, 16.673], [3.407, 3.624, 14.052], [4.293, 7.766, 24.642], [2.541, 7.815, 22.688], [9.553, 7.817, 22.689], [7.515, 10.85, 17.679], [7.791, 6.4, 23.17], [7.542, 3.932, 20.461], [2.539, 5.287, 22.886], [7.792, 1.15, 23.175], [4.294, 10.208, 24.7], [7.79, 10.21, 24.701], [0.794, 10.213, 24.705], [0.749, 5.52, 19.072], [7.54, 4.996, 18.684], [9.953, 5.09, 15.546], [9.278, 2.051, 18.72], [6.036, 1.487, 19.36], [1.721, 4.333, 17.766], [6.042, 9.853, 13.136], [4.136, 3.864, 20.315], [3.089, 6.218, 15.988], [5.219, 2.457, 14.887], [9.55, 1.113, 15.983], [9.101, 3.65, 16.29], [2.404, 1.48, 19.11], [7.495, 10.526, 19.579], [4.517, 3.379, 16.326], [3.401, 9.119, 15.691], [6.117, 6.088, 19.144], [5.737, 3.494, 10.682], [1.99, 4.144, 12.858], [8.896, 7.782, 17.45], [4.332, 9.357, 13.871], [8.282, 1.984, 17.009], [1.085, 4.222, 14.842], [4.168, 0.479, 17.432], [2.367, 10.301, 10.744], [6.977, 3.507, 17.842], [6.847, 2.1, 15.612], [5.218, 7.584, 14.07], [1.09, 9.463, 17.386]]}, "run_times": ["melt and quench of 2 cells with the learned potential PET-MAD, 64 runs (172 atoms): 3,466 to 6,627 s each on 4 vCPUs (AMD EPYC, Intel Xeon).", "r²SCAN relaxation, 128 runs (172 atoms): 137 to 808 s each on 16 vCPUs (AMD EPYC, Intel Xeon).", "HSE06 single point, 4 runs (172 atoms): 474 to 618 s each on 16 vCPUs (AMD EPYC)."]}